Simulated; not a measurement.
{"formula": "Ba2SrMoO6", "space_group": "I4/m", "property": "lattice thermal conductivity", "of": {"temperature_K": 300}, "method": {"name": "harmonic phonons by finite displacements in r²SCAN", "program": "Our DFT code for the forces and phonopy 4.13 for the interpolation, with our own scripts for the force constants and sums", "known_error": "In our tests of r²SCAN, 11 of 136 crystals with a measured structure had an imaginary mode, and in 7 crystals whose lowest mode was at 20i to 73i cm⁻¹, VASP's lay within 9 cm⁻¹ of it."}, "notes": ["The remaining notes are on the crystal's structure and ground state.", "The gap in r²SCAN is typically 20 to 30% too narrow, by our tests."], "caution": "Some of these results are doubtful; see the notes after them.", "structure": {"cell": {"a": 6.016, "c": 8.695}, "sites": [["Ba", "4d", 0, 0.5, 0.25], ["Sr", "2a", 0, 0, 0], ["Mo", "2b", 0, 0, 0.5], ["O", "4e", 0, 0, 0.2779], ["O", "8h", 0.2266, 0.3344, 0]], "relaxed_in": "r²SCAN", "starting_structure": "a calculated one from the Open Quantum Materials Database"}, "values": {"conductivity_W_per_m_K": null}, "ground_state": {"method": "r²SCAN", "program": "our DFT code", "energy_above_hull_meV_per_atom": 0, "magnetic_order": "none"}, "notes_on_the_results": {"notes": ["No conductivity was calculated, since the Boltzmann equation needs every phonon to be real.", "There are imaginary modes at 1 of the 4 wavevectors that were calculated. The lowest calculated mode is 23i cm⁻¹ at Γ. It has 81% of its kinetic energy on O and 19% on Ba. O moves furthest. So the crystal would probably distort at 0 K, unless zero-point motion prevents it. Heat can make such a structure stable, which harmonic phonons can't show."]}, "run_times": {"this_property": ["Our DFT code, r²SCAN single point, 13 runs (10 atoms, 128 k-points): 9 to 20 s each on 4 vCPUs (AMD EPYC), summing to 3.7 min.", "Our DFT code, r²SCAN single point, 34 runs (20 atoms, 64 k-points): 9 to 15 s each on 16 vCPUs (AMD EPYC), summing to 6.8 min.", "Our DFT code, r²SCAN DFPT permittivity and Born charges with their ground state (10 atoms, 5×5×5 k-mesh, further k-points of its own for the field's response): 17 s on 16 vCPUs (AMD EPYC).", "phonopy, phonon spectrum and thermal properties from given force constants (10 atoms): 5 s on 4 vCPUs (AMD EPYC).", "phonopy, phonon density of states from given force constants (10 atoms): 3 s on 4 vCPUs (AMD EPYC).", "Together these used 2.1 vCPU-hours."]}}